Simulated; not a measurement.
{"property": "capture of carriers at a defect's level", "host": "monoclinic HfO₂", "formula": "HfO2", "space_group": "P2_1/c", "defect": "Ba on a site of Hf next to C on a site of O", "symbol": "Ba_Hf–C_O", "level": "(+3/+2)", "lies_on": "site 2 of O's 2 kinds (3 Hf at a mean 2.08 Å in the crystal)", "method": "Every value is calculated by DFT, and not measured, in our plane-wave PAW DFT code. Each is under its method's name: the screened hybrid HSE06; DD-r²SCAN, which is r²SCAN with a share of 1/ε∞ = 0.22 of unscreened exact exchange; the middle-range hybrid HISS; or plain r²SCAN, whose gap is too narrow. The cell has 144 sites, on r²SCAN's lattice, with one mean-value k-point and smooth cutoffs centred on 510 eV (HSE06 and HISS) and 540 eV (DD-r²SCAN and r²SCAN). Each charge's start came from a search of many sites, shapes and spins in r²SCAN and HSE06, on an earlier build. HSE06 relaxed those starts. To find two states that a downhill path joins, one charge's structure is then given the other charge and relaxed. Each method relaxed both states at those spins, and followed each along the line through the minima, with closed shells kept unpolarised. Lower electronic states were searched for at both minima's structures, and not at the other points. The points take a looser SCF tolerance than the default, which moved a test's energy by under 0.2 meV. Where the carrier leaves its orbital on the defect, the difference of the two curves is extended as a straight line. Levels have Kumagai and Oba's correction (Phys. Rev. B 89, 195205), and count from that method's own band edges. The ions beyond the cell are added, as a second vibration that a point charge displaces, to the relaxation energies, Huang–Rhys factors, light, barriers and cross-sections. Cross-sections follow Alkauskas, Yan and Van de Walle (Phys. Rev. B 90, 075202), on each method's anharmonic curves. All take HSE06's electron–phonon coupling with the bands within 26 meV of the edge, uncorrected for the cell's charge, and a point charge's Sommerfeld factor at HSE06's harmonic mean mass. That analysis is by our own code. There is no spin–orbit coupling, dispersion term, vibrational entropy or narrowing of the gap by vibrations.", "lab_check": {"result": "This kind missed most of the marks that were set before it was compared with measurements. Only its levels passed. The figures are HSE06's, mostly for Si, Ge and GaN, and no gate oxide or silicon nitride was checked.", "levels": "Passed in HSE06 and DD-r²SCAN, and missed in the other two. 55 of 57 were found, and missed by 0.13 eV on average (10% of the gap), and by up to 0.67. DD-r²SCAN's missed by 0.13, HISS's by 0.18 and r²SCAN's by 0.28. Differences within a host missed by 0.14 eV, which is 90% of their mean size, though those over 0.2 eV had the right sign in 93% of pairs. The only three in oxides (Ga₂O₃ and ZnO) were all about 0.4 eV too shallow (34 to 71% of their depth). HSE06's gaps of GaN and AlN are 8% too narrow, and the other hybrids' 5 to 16% too wide. Oxides' gaps may be further off.", "relaxation_energies": "Missed. 20 were too large by 0.17 eV on average (53% of the measured mean), as an offset and not a factor, and the other hybrids' were larger still. In GaN about 0.07 eV of that comes from how the measured ones are defined. Changes within a host were good to 28%, and those over 0.1 eV had the right sign in 96% of pairs. Ten phonon energies were 37% too low, largely as they leave out the ions beyond the cell.", "light": "Missed. All 16 energies were too low, by 0.45 eV on average (17%; DD-r²SCAN's missed by 12% and HISS's by 11%) and by up to 1.3 in ZnO, though changes over 0.2 eV within a host all had the right sign. Ten widths in GaN were within 11% on average, but their order was unreliable.", "cross_sections": "Missed badly. 30 of 44 got a value. The 16 that release under three times their relaxation energy were off by a median factor of 10, and by up to 10⁵. The other 14 were off by a median factor of about 6,000, and by up to 10¹⁰ or more, nearly all too low, as were all 7 at attractive centres.", "barriers": "Missed. The cross-sections' own had a value for only 11, which missed by 0.02 eV on average, or as much as their size. Of the 16 classical barriers on the curves, 8 were under 0.1 eV, and the rest were 0.12 to 2.3 eV. So a high barrier or a small cross-section here doesn't show that the real capture is slow."}, "known_error": "A random sample, of 69 levels of 25 defects, was repeated in HSE06 in a cell about twice as large, at one k-point. In gaps over 2 eV the levels moved by 0.3% of the gap on average, the relaxation energies by 1.5% of their mean and the barriers by 5% of theirs. In narrower gaps those were 1.3%, 7% and 27%, the last mostly in a few cases. Cross-sections typically moved under twofold, but at worst by over 10⁵ (in Ge). By the later, fuller set of those repeats, about one in nine distances between the minima, and one in seven Huang–Rhys factors, moved by 10% or more. Searching 26 crossings in all coordinates changed their barriers by about 20% of their mean, and lowered 5 by over 0.1 eV. In a small cell, VASP's HSE06 repeated 172 sums of the two relaxation energies to 0.3% of their mean in the wider gaps, and to 0.5% in the narrower. In one more it ended in another electronic state, and was 55% higher. A barrier that rests on an extended curve is rough. Searching 61 defects again, with three times the random moves, found a lower state at 7 of their 183 stable charges (4%).", "definitions": "Q is the mass-weighted distance along the straight line from the higher charge's minimum (x = 0) to the lower's (x = 1). A charge's relaxation energy is its energy at the other's structure above its own minimum. Its phonon energy is from the cell's curvature along Q about that minimum, and its Huang–Rhys factor counts the phonons in its relaxation. A barrier on the curves is the least classical energy at which the two states meet, with the carrier at its band's edge. Tunnelling or a crossing off the line can make a real activation energy far lower, and a repulsive centre's field adds to it. Marcus's is (released − λ)²/4λ, for the mean relaxation energy λ, where the two are within twofold. A capture is inverted if it releases more than the final charge's relaxation energy. Light's energies are vertical ones, between the level and that band's edge. They're given where they lie in the gap and both charges keep the carrier on the defect, and don't show that it glows. A width is at half height, for a Gaussian. It takes one vibration along the line for all those in the cell, and so is narrower than they would give wherever soft and stiff ones both take part. A cross-section is for direct capture by many phonons alone, into one final structure, and is the coefficient over √(3kT/m), with the density-of-states mass. It leaves out capture through excited or hydrogen-like states, other vibrations, Auger capture and light, so a real one can be far larger. The carrier is taken to be in its band, though many oxides trap holes by themselves. A host's atom between the sites, with an empty site beside it, has sometimes just swung aside by about 1 Å, with its bonds whole. A small v is a vacancy.", "notes_with_values_in_HSE06_unless_they_name_another_method": ["In this host HSE06 traps a hole with no defect, about 0.11 eV from its band's edge. So a defect binds one only by as much as its level is deeper than that.", "Some of these results are doubtful; see the notes after them."], "band_gap_eV": {"HSE06": 5.72, "DD-r²SCAN": 6.58, "HISS": 6.58, "r²SCAN": 4.59}, "level_above_valence_band_eV": {"HSE06": 2.54, "DD-r²SCAN": 3.06, "HISS": 3.17, "r²SCAN": 1.8}, "distance_between_the_minima_u½Å": {"HSE06": 3.79, "DD-r²SCAN": 3.8, "HISS": 3.91, "r²SCAN": 3.65}, "longest_move_of_an_atom_Å": {"HSE06": 0.37, "DD-r²SCAN": 0.37, "HISS": 0.37, "r²SCAN": 0.37}, "part_of_each_relaxation_energy_from_ions_beyond_the_cell_eV": 0.28, "states": [{"charge": 3, "net_spin_μB": 1, "structure_in_HSE06": "One Ba lies 0.88 Å from a 7-fold site of Hf, with 10 O at 2.30 to 3.35 Å and 1 C at 2.93 Å. One C lies between the sites, with 3 O at 1.34 to 1.37 Å and 2 Hf at 2.59 to 2.62 Å. A 3-fold site of O is empty, 1.44 Å from the Ba and 2.66 Å from the C. Those two atoms are 2.93 Å apart.", "relaxation_energy_eV": {"HSE06": 1.89, "DD-r²SCAN": 1.99, "HISS": 2.06, "r²SCAN": 1.78}, "phonon_energy_meV": {"HSE06": 30, "DD-r²SCAN": 30, "HISS": 30, "r²SCAN": 30}, "Huang_Rhys_factor": {"HSE06": 58.0, "DD-r²SCAN": 59.0, "HISS": 63.0, "r²SCAN": 53.0}}, {"charge": 2, "net_spin_μB": 0, "structure_in_HSE06": "One Ba lies 0.74 Å from a 7-fold site of Hf, with 9 O at 2.31 to 3.29 Å. One C lies between the sites, with 3 O at 1.40 to 1.47 Å and 3 Hf at 2.56 to 2.67 Å. A 3-fold site of O is empty, 1.46 Å from the Ba and 3.00 Å from the C. Those two atoms are 3.11 Å apart.", "relaxation_energy_eV": {"HSE06": 1.83, "DD-r²SCAN": 1.92, "HISS": 1.99, "r²SCAN": 1.75}, "phonon_energy_meV": {"HSE06": 34, "DD-r²SCAN": 35, "HISS": 34, "r²SCAN": 34}, "Huang_Rhys_factor": {"HSE06": 49.0, "DD-r²SCAN": 51.0, "HISS": 53.0, "r²SCAN": 46.0}}], "electron_capture": {"reaction": "Ba_Hf–C_O(+3) + e⁻ → Ba_Hf–C_O(+2)", "centre": "attractive", "energy_released_eV": {"HSE06": 3.18, "DD-r²SCAN": 3.52, "HISS": 3.41, "r²SCAN": 2.78}, "Marcus's_barrier_eV": {"HSE06": 0.23, "DD-r²SCAN": 0.31, "HISS": 0.24, "r²SCAN": 0.15}, "emitted_light_eV": {"HSE06": 1.34, "DD-r²SCAN": 1.6, "HISS": 1.42, "r²SCAN": 1.03}, "its_width_at_0_K_eV": {"HSE06": 0.57, "DD-r²SCAN": 0.58, "HISS": 0.59, "r²SCAN": 0.55}, "absorbed_light_that_frees_the_carrier_eV": {"HSE06": 5.07, "DD-r²SCAN": 5.51, "HISS": 5.46, "r²SCAN": 4.57}, "doubts_on_the_cross_section": "An attractive centre often captures much faster through its hydrogen-like states.", "direct_multiphonon_cross_section_at_300_K_cm²": {"HSE06": 3.1e-17, "DD-r²SCAN": 1.4e-18, "HISS": 2.7e-17, "r²SCAN": 8.1e-16}, "its_range_among_the_hybrids_in_decades": 1.3, "in_HSE06": {"coupling_eV_per_u½Å": 0.017, "coupling_taken_at": "Ba_Hf–C_O(+2)", "Sommerfeld_factor_at_300_K": 31.0, "coefficient_at_300_K_cm³_per_s": 2.9e-10, "cross_section_cm²": {"150 K": 8e-18, "450 K": 1.2e-16}, "its_activation_energy_near_300_K_eV": 0.08}}, "hole_capture": {"reaction": "Ba_Hf–C_O(+2) + h⁺ → Ba_Hf–C_O(+3)", "centre": "repulsive", "energy_released_eV": {"HSE06": 2.54, "DD-r²SCAN": 3.06, "HISS": 3.17, "r²SCAN": 1.8}, "barrier_on_the_curves_eV": {"HSE06": 0.07, "r²SCAN": 0.0}, "Marcus's_barrier_eV": {"HSE06": 0.06, "DD-r²SCAN": 0.16, "HISS": 0.16, "r²SCAN": 0.0}, "emitted_light_eV": {"HSE06": 0.65, "DD-r²SCAN": 1.07, "HISS": 1.11}, "its_width_at_0_K_eV": {"DD-r²SCAN": 0.64, "HISS": 0.65}, "absorbed_light_that_frees_the_carrier_eV": {"HSE06": 4.38, "DD-r²SCAN": 4.98, "HISS": 5.16, "r²SCAN": 3.55}, "doubts_on_the_cross_section": "A point charge overstates the repulsion of so heavy or weakly screened a carrier.", "direct_multiphonon_cross_section_at_300_K_cm²": {"HSE06": 3.1e-21, "DD-r²SCAN": 1.7e-22, "HISS": 1.6e-22, "r²SCAN": 2e-20}, "its_range_among_the_hybrids_in_decades": 1.3, "in_HSE06": {"coupling_eV_per_u½Å": 0.0081, "coupling_taken_at": "Ba_Hf–C_O(+3)", "Sommerfeld_factor_at_300_K": 6.9e-06, "coefficient_at_300_K_cm³_per_s": 2e-14, "cross_section_cm²": {"150 K": 5.1e-23, "450 K": 2.4e-20}, "its_activation_energy_near_300_K_eV": 0.14}}, "agreement_between_methods": {"the_level_lies": {"in the gap's lower half": "HSE06, DD-r²SCAN, HISS and r²SCAN"}, "the_lower_barrier_on_the_curves_is": {"the hole's": "HSE06, DD-r²SCAN, HISS and r²SCAN"}, "the_electron's_capture_is": {"inverted": "HSE06, DD-r²SCAN, HISS and r²SCAN"}, "the_hole's_capture_is": {"inverted": "HSE06, DD-r²SCAN, HISS and r²SCAN"}, "range_of_λ_among_the_hybrids_as_percent_of_its_mean": 8}, "atoms_in_HSE06": {"orbital_that_takes_the_carrier": "By Löwdin's projections at x = 0.5 and one k-point, which can make like atoms differ, it has 48% on C1 (mostly p), 9% on Hf4 (mostly d), 8% on O1 (mostly p) and 7% on O2 (mostly p), and 2% on the half of the atoms that is furthest from the defect.", "bonds_and_near_distances_that_change_most_Å_from_+3_to_+2": ["Hf4–C1 3.071 → 2.564", "O11–Ba1 3.109 → 3.288", "O10–Ba1 3.184 → 3.035", "Hf5–O3 2.460 → 2.343", "O2–C1 1.359 → 1.466", "Hf4–O12 2.188 → 2.292"], "columns": "atom | place at x = 0, in Å from the defect's middle | move to x = 1, in Å | moments at x = 0 and 1, in μB | Bader charges likewise", "nearest_atoms": ["Ba1 | -0.18 0.40 -1.18 | -0.10 -0.01 0.12 | 0.01 0.00 | 1.55 1.56", "C1 | -0.65 -0.03 1.68 | -0.07 0.16 0.32 | 0.48 0.00 | 1.65 1.02", "O1 | -0.06 1.12 1.32 | 0.03 0.05 0.06 | 0.12 0.00 | -1.29 -1.30", "O2 | -1.57 -0.57 0.85 | 0.00 0.06 0.15 | 0.10 0.00 | -1.30 -1.27", "O3 | 0.30 -0.98 1.97 | -0.01 0.06 0.15 | 0.08 0.00 | -1.31 -1.28", "O4 | 2.84 -0.85 0.27 | -0.02 0.00 0.00 | 0.00 0.00 | -1.43 -1.43", "O5 | 0.22 2.64 -1.45 | 0.02 -0.04 -0.01 | 0.00 0.00 | -1.33 -1.34", "Hf1 | 2.16 -2.12 -1.35 | 0.00 0.01 0.00 | 0.00 0.00 | 2.73 2.72", "O6 | -1.73 -0.94 -2.36 | -0.01 0.00 0.00 | 0.00 0.00 | -1.39 -1.39", "O7 | -2.47 -0.85 3.12 | -0.10 -0.06 0.04 | 0.04 0.00 | -1.39 -1.38", "Hf2 | 1.93 0.44 1.56 | -0.03 -0.01 0.02 | 0.02 0.00 | 2.71 2.70", "O8 | 1.19 -1.12 -2.94 | -0.03 0.04 0.04 | 0.00 0.00 | -1.39 -1.39", "Hf3 | -1.45 -2.48 1.93 | 0.02 0.06 0.01 | 0.01 0.00 | 2.74 2.74", "O9 | 0.25 -2.80 -1.39 | 0.00 0.00 -0.01 | 0.00 0.00 | -1.37 -1.38", "O10 | -2.50 1.92 0.38 | 0.02 0.00 -0.02 | 0.00 0.00 | -1.38 -1.38", "Hf4 | -1.76 0.69 4.46 | 0.06 -0.04 -0.14 | 0.04 0.00 | 2.77 2.73", "O11 | 0.69 1.33 -4.01 | 0.01 0.02 -0.03 | 0.00 0.00 | -1.37 -1.37", "Hf5 | 1.18 -1.90 4.07 | 0.01 0.01 -0.02 | 0.01 0.00 | 2.78 2.78", "O12 | -3.32 1.84 5.46 | 0.00 -0.01 -0.03 | 0.00 0.00 | -1.40 -1.40"]}, "curves_in_HSE06": {"columns": "x | Q in u½Å | the cell's energy in eV above its own minimum, of Ba_Hf–C_O(+3) | of Ba_Hf–C_O(+2). Brackets mark a point that the curve leaves out, as one charge's electrons are changing their state there or before it, and a dash one that wasn't obtained.", "points": ["-1.54 | -5.85 | 2.476 | –", "-1.04 | -3.94 | 1.340 | (4.418)", "-0.65 | -2.46 | 0.575 | 3.382", "-0.30 | -1.14 | 0.131 | 2.382", "0.00 | 0.00 | 0.000 | 1.548", "0.25 | 0.95 | 0.096 | 0.932", "0.50 | 1.90 | 0.393 | 0.440", "0.75 | 2.84 | 0.896 | 0.117", "1.00 | 3.79 | 1.606 | 0.000", "1.28 | 4.85 | 2.616 | 0.163", "1.53 | 5.79 | (3.438) | 0.624", "1.77 | 6.71 | – | 1.429", "2.01 | 7.62 | – | 2.637"]}, "host_crystal": {"primitive_cell_Å": ["5.1136 0.0000 -0.0068", "0.0000 5.1816 0.0000", "-0.8647 0.0000 5.2237"], "supercell_matrix": [[-1, 2, -1], [1, 2, 1], [2, -1, -1]], "nearest_image_Å": 12.4, "means_over_directions_in_r²SCAN": {"optical_permittivity": 4.55, "static_permittivity": 17.6, "mean_longitudinal_optical_phonon_meV": 83}, "masses_of_one_band_and_valley_in_HSE06": {"electron": {"density_of_states": 1.6, "harmonic_mean": 1.3}, "hole": {"density_of_states": 3.1, "harmonic_mean": 2.7}}}, "notes_on_the_results": {"notes_with_values_in_HSE06_unless_they_name_another_method": ["In Ba_Hf–C_O(+3), C has left its site.", "Ba_Hf–C_O(+3) is never the lowest charge (a negative U), by at least 0.72 eV: +4 and +2 are equal at 2.37 eV from the valence band's edge.", "This Ba_Hf–C_O(+2) lies 0.89 eV above the lowest that was found at that charge, and so is metastable. The level between the two charges' lowest states is at 1.66 eV from the valence band's edge.", "In Ba_Hf–C_O(+2), C has left its site.", "In DD-r²SCAN and HISS the charge correction of Ba_Hf–C_O(+3) is large or fits poorly, so the level is less sure."]}, "run_times": ["HSE06 relaxation and search for lower electronic states in our DFT code, 4 runs (144 atoms): 33 to 48 s each on one H100.", "HSE06 in our DFT code: both charges' relaxations, the points of both curves, and the searches for lower electronic states (144 atoms): 226 s on one H100.", "HSE06 relaxation of the perfect supercell, and band edges in the primitive cell, in our DFT code (144 atoms): 19 s on one H200.", "HSE06 electron–phonon couplings with the band edges in our DFT code (144 atoms): 156 s on one H100.", "DD-r²SCAN in our DFT code: both charges' relaxations, the points of both curves, and the searches for lower electronic states (144 atoms): 286 s on one H100.", "DD-r²SCAN relaxation of the perfect supercell, and band edges in the primitive cell, in our DFT code (144 atoms): 17 s on one H200.", "HISS in our DFT code: both charges' relaxations, the points of both curves, and the searches for lower electronic states (144 atoms): 300 s on one H100.", "HISS relaxation of the perfect supercell, and band edges in the primitive cell, in our DFT code (144 atoms): 49 s on one H200.", "r²SCAN in our DFT code: both charges' relaxations, the points of both curves, and the searches for lower electronic states (144 atoms): 1,119 s on 32 vCPUs (Intel Xeon 6975P-C).", "r²SCAN relaxation of the perfect supercell, and band edges in the primitive cell, in our DFT code (144 atoms): 20 s on 32 vCPUs (AMD EPYC)."]}